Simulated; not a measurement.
{"formula": "Ag2ZnSiTe4", "space_group": "I-4", "property": "point defect", "of": {"defect": "Si on Zn's site"}, "method": {"name": "r²SCAN+rVV10 supercell at one k-point, searched from several starting structures in PBEsol, corrected for its size, and set against HSE06's band edges", "program": "VASP 6.6.1, with our DFT code for the band edges and the permittivity, and pydefect 0.10.1 for the correction", "known_error": "This sort of defect wasn't checked systematically, but donors' levels deeper than 0.1 eV were 0.4 eV from measured ones on average, and anion vacancies' 0.6 eV; formation energies were 0.5 eV off for Schottky and Frenkel pairs, nearly all in halides, and a like calculation of neutral oxygen vacancies was 0.8 eV off."}, "notes": ["Charges from +2 to −2 were calculated, in a supercell of 48 atoms whose images lie 11.6 Å apart. There, at one mean-value k-point, away from Γ, VASP relaxed 19 defect structures with PBEsol, and then, with r²SCAN+rVV10, the best at each charge that the defect held. A relaxation stops, often at its first step in the second functional, once it is predicted to gain under 4 meV more in the first or 8 meV in the second, and that gain is counted. One that runs out of steps may have up to 50 meV left. The size correction (after Kumagai and Oba) uses a static permittivity of 11.1 to 11.2 by axis.", "The remaining notes are on the crystal's structure and ground state.", "r²SCAN+rVV10 puts Cu's and Ag's filled d levels too high, so such a compound's gap is typically 0.6 to 1.1 eV too narrow, and can close.", "With spin–orbit coupling a gap in r²SCAN+rVV10 is usually too narrow, so it needn't be nearer the real one than the gap without."], "caution": "Some of these results are doubtful; see the notes after them.", "values": {"host_band_gap_eV": 1.56, "stable_charges": [2, 0, -2], "further_charges_may_be_stable": true, "transition_levels": [{"charges": "+2/0", "above_valence_band_eV": 0.54, "below_conduction_band_eV": 1.02}, {"charges": "0/-2", "above_valence_band_eV": 1.53, "below_conduction_band_eV": 0.03}], "formation_energy_with_fermi_level_at_valence_band_top_eV": {"+2": 0.35, "+1": 1.04, "0": 1.43, "-1": 2.98, "-2": 4.48}, "formation_energy_with_fermi_level_in_mid_gap_eV": 1.43, "growth_for_these_energies": {"favours_the_defect": "most", "chemical_potentials_from_elements_at_0_K_eV": {"Si": -0.24, "Zn": -1.07}, "in_equilibrium_with": ["solid Si₂Te₃ from our own calculations", "solid ZnTe from the Materials Project", "solid Ag₈SiTe₆ from Alexandria"]}, "capture_of_a_carrier": {"charge_before": 2, "captures": "electron", "zero_phonon_line_eV": 0.87, "relaxation_energy_eV": 0.2, "mean_phonon_energy_meV": 20, "huang_rhys_factor": 9.8, "classical_barrier_to_nonradiative_capture_eV": 0.56, "emission_peak_if_radiative_eV": 0.67, "emission_width_at_300_K_eV": 0.24}}, "structure": {"cell": {"a": 6.303, "c": 11.82}, "sites": [["Ag", "2a", 0, 0, 0], ["Ag", "2c", 0, 0.5, 0.25], ["Zn", "2b", 0, 0, 0.5], ["Si", "2d", 0, 0.5, 0.75], ["Te", "8g", 0.2242, 0.2593, 0.627]], "relaxed_in": "r²SCAN+rVV10", "starting_structure": "a calculated one, made by putting other elements into a structure from the Materials Project or the Crystallography Open Database and relaxing it with the learned potential PET-OMat"}, "ground_state": {"method": "r²SCAN+rVV10", "program": "our DFT code", "energy_above_hull_meV_per_atom": 0, "magnetic_order": "none"}, "notes_on_the_results": {"notes": ["Aligned by the mean electrostatic potential, HSE06's valence-band top lies 0.28 eV below r²SCAN+rVV10's, and its conduction-band bottom 0.19 eV above r²SCAN+rVV10's, whose gap is 1.08 eV with the supercell's settings. These values leave out spin–orbit coupling, which narrows the ground state's gap by 0.18 eV. Unless it is said below, a deep level stays put while those edges move, so its depth changes by that edge's shift.", "The level (+2/0) takes more than one electron at once (negative U), and there the charge +1 lies 0.15 eV higher. The level (0/−2) takes more than one electron at once, but there the charge −1 lies 0.03 eV higher, so near that a negative U isn't shown.", "At a charge of +2, it has 4 Te at 2.59 Å, where Zn had 4 Te at 2.63 Å. At a charge of 0, it has 2 Ag at 2.70 to 2.91 Å, 3 Te at 2.72 to 2.77 Å and 1 Si at 3.24 Å, where Zn had 4 Te at 2.63 Å, and lies 2.0 Å off the site. At a charge of −2, it has 1 Ag at 2.49 Å and 4 Te at 2.70 to 2.93 Å, where Zn had 4 Te at 2.63 Å, and lies 1.0 Å off the site, and one Ag atom has moved 1.5 Å off its site.", "At a charge of +2 the defect can capture an electron from the conduction-band bottom, which frees 0.87 eV. The atoms then move, by 3.9 amu^½ Å in mass-weighted distance, and give 0.20 eV to phonons, so the emission peaks at 0.67 eV. Of that relaxation, 0.03 eV is the correction for the cell's size, mostly for the ions' polarisation beyond it. The motion and its forces are only those within the cell. By the forces that set off that motion, the phonons' mean energy is 20 meV, and so the Huang–Rhys factor is 9.8. That makes the band 0.15 eV wide at half its height in the cold, and 0.24 eV at 300 K. The two states' parabolas cross 0.56 eV up, which is the classical barrier to capture without light. Any error in HSE06's gap passes into these energies. This capture is at the level (+2/+1), 0.69 eV above the valence-band top and 0.87 eV below the conduction-band bottom. That isn't among the levels above, since the state at a charge of +1 misses being stable by 0.15 eV where it comes nearest. In that state, with one unpaired electron and 73% of the atoms' spin on one Si and four Te, it has 4 Te at 2.66 to 2.70 Å, where Zn had 4 Te at 2.63 Å. Stiff modes rule the phonons' mean energy, so the Huang–Rhys factor is a lower bound. In our tests in GaN, this method's emission peaks were 0.15 to 0.9 eV too low.", "That near the conduction-band bottom, and at so high a charge, (0/−2) may not lie in the gap at all, given the error of the correction for the cell's size.", "The level (0/−2) lies inside r²SCAN's own conduction band, and would leave the gap if it moved with that edge to HSE06's. At a charge of 0 it has moved so far that it is really an interstitial beside a vacancy. Only the nearest neighbours are listed, so longer bonds may be left out."]}, "run_times": {"this_property": ["Our DFT code, r²SCAN single point, 2 runs (8 atoms): 7 s (36 k-points) and 16 s (200 k-points) on 4 vCPUs (Intel Xeon).", "Our DFT code, r²SCAN single point with band energies, 3 runs (8 atoms): from 10 s (75 k-points, bands at 4 k-points) to 23 s (36 k-points, bands at 62 k-points) on 4 vCPUs (Intel Xeon), summing to 44 s.", "Our DFT code, HSE06 single point with band energies (8 atoms, 75 k-points, bands at 4 k-points): 75 s on 16 vCPUs (Intel Xeon).", "Our DFT code, r²SCAN DFPT Γ-point phonons, permittivity and Born charges with their ground state (8 atoms, 5×5×5 k-mesh, 6×6×6 k-mesh for the field's response in a reduced basis): 12 min on 16 vCPUs (Intel Xeon).", "pydefect, finite-size charge corrections, 19 runs: 1 to 3 s each on 4 vCPUs, summing to 40 s.", "Its runs, timed or not, include those on the perfect crystal, and any on an element, but not those behind its hull of competing phases."]}}